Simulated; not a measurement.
{"formula": "CoIr5", "space_group": "P-62m", "property": "orbital make-up of the electronic states", "method": {"name": "r²SCAN, with Löwdin's projections of the states", "program": "our DFT code", "known_error": "In our tests on 61 crystals, our DFT code and VASP agreed within 0.05 eV on a centre and 1 point on a share nine times in ten, but another choice of orbitals often changes a share by 10 to 60% of itself, and typically moves a centre by 0.1 eV, or by 0.3 for an early metal's d and 0.7 for a metal's p."}, "notes": ["Our DFT code projects the states on free atoms' orbitals, made orthogonal by Löwdin's method, and our own script averages over energy, so counts and shares are approximate.", "A shell's centre is the mean energy of the middle 80% of its filled states, over all its element's atoms, and its marks are the means around their 10% and 90% points. Its count includes its share of the bonds, so a formally empty shell has one too.", "Energies are from the Fermi level, and states are counted down to −12 eV. A shell may have gaps between its marks, so its centre is a mean and needn't be a level. Weight in a distant band can pull a mark far out, and the centre too.", "Densities of states are of both spins, and are converged to about 5%, except beside narrow peaks and in dips. Those at the Fermi level are averaged over about 0.1 eV, so beside a steep edge they take in its tail.", "The rest of the states lies in shells that aren't named, such as most elements' outer s, or in no orbital, as between the atoms. Most metals' empty p shells aren't projected on, so their neighbours' counts and shares take in part of that weight.", "These states are calculated without spin–orbit coupling, which would split Ir 5d.", "The remaining notes are on the crystal's structure and ground state.", "r²SCAN puts the magnetic metals Cr, Fe and Co too low in energy beside many of their compounds, so one that has been made can seem unstable, most of all where that element is among its competing phases.", "A non-collinear magnetic order, of which none was calculated, may be lower.", "r²SCAN can give a metal moments that are too large, or that the real one lacks, and can choose the wrong order."], "caution": "The crystal's structure or ground state is in some doubt; see the notes after the results.", "structure": {"cell": {"a": 4.688, "c": 4.347}, "sites": [["Co", "1a", 0, 0, 0], ["Ir", "2c", "1/3", "2/3", 0], ["Ir", "3g", 0.329, 0, 0.5]], "relaxed_in": "r²SCAN", "starting_structure": "a calculated one from the Alexandria database"}, "values": {"filled_shells": {"Co 3d": {"electrons_per_atom": 7.6, "centre_eV": -2.87, "lower_mark_eV": -5.4, "upper_mark_eV": -0.7}, "Ir 5d": {"electrons_per_atom": 7.9, "centre_eV": -4.04, "lower_mark_eV": -7.0, "upper_mark_eV": -0.9}}, "states_at_the_fermi_level_per_eV_per_atom": 0.84, "mean_states_per_eV_per_atom_in_ranges_from_the_fermi_level": {"−1.5 to 0 eV": 0.98, "−0.3 to 0 eV": 0.9, "0 to 0.3 eV": 0.99, "0 to 1.5 eV": 1.13}, "shares_at_the_fermi_level_percent": {"Ir 5d": 75, "Co 3d": 19, "the rest": 6}, "states_at_the_fermi_level_per_eV_per_atom_of_its_element": {"Co 3d": 0.94, "Ir 5d": 0.76}}, "ground_state": {"method": "r²SCAN", "program": "our DFT code", "energy_above_hull_meV_per_atom": 66, "magnetic_order": "antiferromagnetic"}, "notes_on_the_results": {"notes": ["Within 1.5 eV of the Fermi level the density of states, per eV and atom and averaged over about 0.1 eV, is highest (1.63) at +0.70 eV. It stays above half of that from −1.93 to +1.18 eV, which reaches beyond those 1.5 eV. Within 1.5 eV of the Fermi level it is lowest (0.32) at the upper end of that range.", "The remaining notes are on the crystal's structure and ground state.", "Another structure of this formula, one from Alexandria in space group Cmmm, lies 51 meV per atom below the crystal."]}, "run_times": {"this_property": ["Our DFT code, r²SCAN single point with density of states (12 atoms, 9×9×9 k-mesh, 16×16×16 k-mesh for the density of states, spin-polarised): 3.0 min on 16 vCPUs (AMD EPYC)."]}}